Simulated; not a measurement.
{"material": "amorphous Si₅₈Y₃₇Al₅ oxynitride with 15% N", "nominal_atomic_percent": {"Al": 1.88, "N": 9.37, "O": 53.11, "Si": 21.76, "Y": 13.88}, "how_its_cells_were_made": "The learned potential PET-MAD-S 1.6 cooled 6 melts of about 98 atoms (starting temperature 3700 to 4300 K) at 82 to 94 K/ps, with its pressure corrected to DFT's, to 45% of their starting temperature, and then to 300 K in a few ps. VASP, in r²SCAN+rVV10 without spin, then relaxed each glass's atoms and volume at 0 K. Springs kept the hot anions from pairing. So fast a quench leaves more disorder than a real glass has, and the composition may really crystallise or unmix.", "cell": "Number 2 of 6. One cell's values scatter about the glass's.", "atoms_in_the_cell": {"Al": 2, "N": 10, "O": 53, "Si": 22, "Y": 14}, "structure": {"method": "A learned potential's quench, last relaxed in r²SCAN+rVV10 by our DFT code.", "cubic_cell_side_angstrom": 10.933, "positions_angstrom": {"Al": [[6.15, 6.77, 7.28], [0.73, 1.51, 0.23]], "N": [[1.23, 3.22, 7.31], [5.31, 5.68, 8.53], [4.23, 7.66, 7.02], [7.23, 7.8, 8.53], [8.03, 1.48, 9.66], [4.33, 4.1, 10.43], [2.25, 5.21, 9.1], [7.69, 6.32, 6.18], [5.53, 1.69, 8.37], [6.74, 10.13, 9.43]], "O": [[2.72, 9.99, 6.86], [0.73, 5.54, 3.63], [8.46, 10.11, 1.74], [0.08, 8.24, 6.19], [4.58, 4.08, 3.83], [9.94, 7.25, 8.45], [1.66, 8.1, 8.25], [3.31, 1.7, 6.47], [10.62, 5.1, 10.19], [7.64, 1.39, 6.79], [3.86, 9.44, 9.1], [10.13, 3.64, 2.71], [3.81, 6.87, 10.42], [10.04, 1.5, 7.59], [8.8, 8.04, 10.73], [7.12, 3.88, 0.41], [6.52, 0.88, 2.39], [9.14, 1.23, 3.29], [3.67, 6.0, 1.96], [1.85, 9.67, 4.0], [3.84, 0.21, 2.37], [3.13, 7.0, 4.5], [7.14, 7.54, 3.67], [7.63, 10.37, 4.28], [9.88, 4.26, 5.33], [1.79, 3.97, 0.59], [5.22, 5.81, 5.66], [0.37, 10.72, 0.07], [5.11, 9.44, 4.51], [3.01, 8.43, 1.51], [6.15, 6.87, 1.2], [3.85, 2.98, 1.75], [1.45, 6.51, 0.49], [1.96, 3.11, 4.62], [8.2, 5.57, 9.44], [8.44, 3.46, 8.19], [5.94, 3.28, 6.09], [0.11, 2.53, 9.79], [5.61, 9.54, 1.3], [5.56, 0.66, 5.63], [2.55, 1.73, 10.59], [9.16, 6.08, 3.62], [9.13, 9.92, 8.18], [0.83, 1.5, 2.14], [0.55, 5.86, 7.12], [6.88, 9.54, 6.62], [5.38, 0.93, 0.03], [10.81, 8.48, 2.48], [9.76, 1.86, 0.84], [1.26, 0.68, 8.39], [1.02, 0.96, 5.58], [2.9, 5.21, 6.45], [6.93, 4.86, 3.99]], "Si": [[5.24, 0.19, 1.55], [3.23, 3.1, 0.29], [3.96, 5.47, 9.47], [3.75, 6.51, 5.9], [7.55, 9.43, 8.11], [5.66, 4.4, 4.94], [3.19, 8.72, 7.79], [0.35, 7.43, 7.57], [6.42, 0.82, 9.63], [1.22, 5.18, 10.51], [0.47, 2.08, 8.31], [8.51, 1.84, 8.06], [10.22, 2.04, 2.39], [2.94, 6.97, 0.88], [7.93, 0.21, 2.88], [1.78, 4.82, 7.53], [8.54, 7.13, 9.39], [10.25, 4.8, 3.89], [1.88, 2.3, 5.95], [6.04, 1.78, 6.74], [7.71, 6.27, 4.51], [6.35, 10.16, 5.25]], "Y": [[1.51, 10.03, 1.9], [0.98, 7.71, 4.17], [5.02, 7.95, 2.83], [3.43, 0.65, 8.58], [9.16, 10.49, 10.53], [5.59, 4.63, 1.66], [9.1, 3.64, 10.59], [5.68, 8.27, 10.35], [9.25, 5.17, 7.16], [3.36, 0.02, 4.77], [0.24, 10.42, 6.84], [2.54, 4.28, 3.04], [8.75, 7.91, 2.03], [6.33, 3.94, 9.28]]}}, "density": {"method": "The volume that VASP's r²SCAN+rVV10 gave after the learned potential's quench.", "known_error": "It was 4% from the measured density (root mean square) in 45 oxide glasses and dense films.", "g_per_cm3": 3.69}, "thermal_conductivity": {"method": "Calculated by the harmonic theory of Allen and Feldman, in r²SCAN+rVV10 without spin, by our plane-wave PAW DFT code. That relaxed the cell's atoms again at its volume, to 0.003 eV/Å, and found its force constants by perturbation theory, at 500 eV and Γ. They were interpolated to 4×4×4 wavevectors, with the long-ranged forces of the Born charges. A mode's diffusivity sums its couplings to the others by the heat flux, and we gave that sum's delta function a Gaussian's standard deviation of 1.3 meV, which is four spacings of the lower half of the modes. The modes have Bose–Einstein statistics, and the structure is frozen at every temperature. Anharmonicity, the long free paths of sound waves, any electrons' heat and a film's interfaces are left out.", "known_error": "It usually reads low, and it failed its check on films. For about 55 bulk oxide glasses at room temperature, it gave a median 0.8 of the measured value, and 0.65 to 1.1 for eight in ten. About a quarter of those were measured as diffusivities, which we multiplied by our own heat capacities. For 19 oxide and nitride films the median was 0.8 too, but that range was 0.5 to 1.6, and it predicted the changes between one laboratory's films no better than assuming none. In–Zn and In–Ga–Zn oxides read 0.45 to 0.75, and no oxide of Hf or Zr could be checked. Other temperatures are nearly unchecked, and the cold values can be much lower still, as Si₃N₄'s was at 100 K.", "at_300_k_w_per_m_k": 0.82, "along_x_y_and_z_at_300_k_w_per_m_k": [0.801, 0.838, 0.822], "by_temperature_w_per_m_k": {"100 K": 0.416, "150 K": 0.577, "200 K": 0.687, "250 K": 0.764, "300 K": 0.82, "400 K": 0.894, "500 K": 0.939, "600 K": 0.967}}, "dielectric_response": {"method": "Perturbation theory in r²SCAN+rVV10 by our DFT code, on a shifted 2×2×2 mesh, with the ions' part from the harmonic modes at Γ. One soft mode can dominate that part in a cell.", "known_error": "These weren't themselves checked against measurements. In 356 oxide cells both constants were a median 2% above those of a method in VASP, whose static constant erred by about 25% against measured oxides. That one was 1.6 to 1.8 times too high for five of nine films with much La or Zr, and only 0.4 to 0.6 of the four highest measured constants, those of Nb₂O₅, SrTa₂O₆, LaLuO₃ and a bismuth borate.", "electronic_dielectric_constant": 3.2, "static_dielectric_constant": 10.6, "mean_born_charges_e": {"Al": 2.9, "N": -2.29, "O": -1.98, "Si": 3.22, "Y": 3.65}}, "run_times": ["r²SCAN+rVV10 relaxation, perturbation theory with a field and Allen–Feldman sums in our DFT code (101 atoms): 417 s on 16 vCPUs (AMD EPYC)."]}